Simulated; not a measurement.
{"formula": "K2Be3SiAs4", "space_group": "C222", "property": "orbital make-up of the electronic states", "method": {"name": "r²SCAN, with Löwdin's projections of the states", "program": "our DFT code", "known_error": "In our tests on 61 crystals, our DFT code and VASP agreed within 0.05 eV on a centre and 1 point on a share nine times in ten, but another choice of orbitals often changes a share by 10 to 60% of itself, and typically moves a centre by 0.1 eV, or by 0.3 for an early metal's d and 0.7 for a metal's p."}, "notes": ["Our DFT code projects the states on free atoms' orbitals, made orthogonal by Löwdin's method, and our own script averages over energy, so counts and shares are approximate.", "A shell's centre is the mean energy of the middle 80% of its filled states, over all its element's atoms, and its marks are the means around their 10% and 90% points. Its count includes its share of the bonds, so a formally empty shell has one too.", "Energies are from the valence-band top, and states are counted down to −17 eV. A shell may have gaps between its marks, so its centre is a mean and needn't be a level. Weight in a distant band can pull a mark far out, and the centre too.", "The shares of the highest filled and the lowest empty state are means over any states that are degenerate with them. Those within 0.3 eV can differ, since a flatter band nearby can outweigh that state.", "The remaining notes are on the crystal's structure and ground state.", "The gap in r²SCAN is typically 20 to 30% too narrow, by our tests."], "caution": "Some of these results are doubtful; see the notes after them.", "structure": {"cell": {"a": 5.342, "b": 14.302, "c": 5.344}, "sites": [["K", "4k", 0.25, 0.25, 0.2538], ["Be", "2a", 0, 0, 0], ["Be", "2b", 0, 0.5, 0], ["Be", "2c", 0.5, 0, 0.5], ["Si", "2d", 0, 0, 0.5], ["As", "8l", 0.2484, 0.4027, 0.752]], "relaxed_in": "r²SCAN", "starting_structure": "a calculated one, made by putting other elements into a structure from the Materials Project or the Crystallography Open Database and relaxing it with the learned potential PET-OMat"}, "values": {"filled_shells": {"K 3p": {"electrons_per_atom": 6.0, "centre_eV": -14.84, "lower_mark_eV": -15.0, "upper_mark_eV": -14.7}, "Si 3p": {"electrons_per_atom": 2.3, "centre_eV": null, "lower_mark_eV": null, "upper_mark_eV": -2.5}, "As 4s": {"electrons_per_atom": 1.5, "centre_eV": -10.34, "lower_mark_eV": -12.7, "upper_mark_eV": -4.3}, "As 4p": {"electrons_per_atom": 3.8, "centre_eV": -2.78, "lower_mark_eV": -5.6, "upper_mark_eV": -0.8}}, "shares_within_0.3_eV_of_the_valence_band_top_percent": {"As 4p": 89, "Si 3p": 1, "the rest": 10}, "shares_within_0.3_eV_of_the_conduction_band_bottom_percent": {"As 4p": 21, "Si 3p": 6, "As 4s": 4, "the rest": 68}, "shares_of_the_highest_filled_state_percent": {"As 4p": 94, "the rest": 6}, "shares_of_the_lowest_empty_state_percent": {"As 4p": 23, "As 4s": 3, "the rest": 74}}, "ground_state": {"method": "r²SCAN", "program": "our DFT code", "energy_above_hull_meV_per_atom": 2, "magnetic_order": "none"}, "notes_on_the_results": {"notes": ["Part of Si 3p lies far down, among the s bands, which pull its lower mark down to −11.3 eV, and can pull its centre too, which comes out at −5.78 eV, so neither is given as a value.", "The highest energy at which K 3p holds most of the states is −14.66 eV, and the next band begins 1.10 eV above that.", "The rest of the states lies in shells that aren't named, such as most elements' outer s, or in no orbital, as between the atoms. At the conduction-band bottom it is so large that the named shells are a poor description. Most metals' empty p shells aren't projected on, so their neighbours' counts and shares take in part of that weight."]}, "run_times": {"this_property": ["Our DFT code, r²SCAN single point with density of states (10 atoms, 5×5×5 k-mesh, 11×11×11 k-mesh for the density of states): 66 s on 16 vCPUs (Intel Xeon)."]}}